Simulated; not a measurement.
{"formula": "CuCd2InS4", "space_group": "I-42m", "property": "spin–orbit splittings at the band edges", "method": {"name": "r²SCAN with spin–orbit coupling", "program": "dft", "known_error": "In our tests on 11 semiconductors with no atom heavier than tellurium, r²SCAN's split-off energies were typically 5% under the measured ones (in Carrier and Wei, arXiv:cond-mat/0403409), while its gaps are usually too narrow, and its spin splittings have had only one test against measurement (Sakano et al., arXiv:1205.3005)."}, "notes": ["The bands, and so the gap, were made self-consistent with spin–orbit coupling, with no atom moved.", "The remaining notes are on the crystal's structure and ground state.", "r²SCAN puts Cu's and Ag's filled d levels too high, so such a compound's gap is typically 0.6 to 1.1 eV too narrow, and can close."], "caution": "Some of these results are doubtful; see the notes after them.", "values": {"r²SCAN_gap_without_the_coupling_eV": 0.6, "r²SCAN_gap_with_the_coupling_eV": 0.59, "valence_top_at": "Γ", "conduction_bottom_at": "Γ", "valence_split_off_energy_eV": 0.055, "valence_spin_splitting_meV": 0, "valence_spin_splitting_coefficient_α_eV_Å": 0.06, "conduction_spin_splitting_meV": 0, "conduction_spin_splitting_coefficient_α_eV_Å": 0.06}, "structure": {"cell": {"a": 5.679, "c": 11.519}, "sites": [["Cu", "2a", 0, 0, 0], ["Cd", "4d", 0, 0.5, 0.25], ["In", "2b", 0, 0, 0.5], ["S", "8i", 0.2372, 0.2372, 0.1152]], "relaxed_in": "r²SCAN", "starting_structure": "a calculated one, made by putting other elements into a structure from the Materials Project or the Crystallography Open Database and relaxing it with the learned potential PET-OMat"}, "ground_state": {"method": "r²SCAN", "program": "dft", "energy_above_hull_meV_per_atom": 11, "magnetic_order": "none"}, "notes_on_the_results": {"notes": ["r²SCAN's gap with the coupling, 0.59 eV, is well under HSE06's with spin–orbit coupling, 1.45, which can make the spin splittings many times too large.", "Without the coupling, the valence edge at Γ has three levels within 59 meV. With it, the second pair of levels there lies 65 meV lower than the first, and the third 89 meV lower. That fits one threefold level which the crystal field has split, with a split-off energy of 55 meV, though the levels' orbitals weren't examined. The coupling has the reverse of its sign in p orbitals, so papers often give this energy a minus sign.", "Without the coupling, the conduction edge isn't a threefold level that lies clear of the other bands, so it gets no split-off energy.", "Spins at the valence edge: the band's two branches lie within 1 meV of each other. Near Γ they part by 2αk, with a linear coefficient α of 0.06 eV Å across [0 0 1] and next to nothing along it. The spins turn the opposite way to k as k goes round the point, in Dresselhaus's pattern. Their component along any one axis makes up at most 50% of their squared length, with each direction of k weighted by its splitting squared.", "Spins at the conduction edge: the band's two branches lie within 1 meV of each other. Near Γ they part by 2αk, with a linear coefficient α of 0.06 eV Å across [0 0 1] and next to nothing along it. The spins turn the opposite way to k as k goes round the point, in Dresselhaus's pattern. Their component along any one axis makes up at most 50% of their squared length, with each direction of k weighted by its splitting squared."]}, "run_times": {"this_property": ["r²SCAN+SOC single point with band energies (8 atoms, 75 k-points, with a search for the band edges): 26 s on 16 vCPUs (AMD EPYC)."]}}